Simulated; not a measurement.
{"title": "Selective deposition: binding and first reactions of HfCl₄ [hafnium tetrachloride] on bare tetragonal W₂N(001), of the β-Mo₂N type", "notation": "A star marks what is bound to the surface.", "series": [{"series": "Selective deposition: HfCl₄ [hafnium tetrachloride] on each surface", "what_changes": "the surface"}, {"series": "Selective deposition: each precursor on bare tetragonal W₂N(001), of the β-Mo₂N type", "what_changes": "the precursor"}], "method": {"slab": "The slab was cut from the bulk crystal, with 4 atomic layers. The lowest 2 are held at the bulk's places. The best arrangements from annealing with the learned potential PET-MAD-S were at most 0.01 eV lower in DFT. For this record DFT relaxed all but the 48 held atoms of the slab's 96 (W₆₄N₃₂), in a periodic cell of 12.10 by 12.10 Å at 90° (1.46 nm²) that is 25 Å high.", "dft": "Plane-wave PAW DFT, with a cutoff of 510 eV (around which the plane waves fade out), a 3×3 mesh of k-points centred on Γ, Gaussian smearing of 0.2 eV and a dipole correction. Each gas is one molecule in a box, at the same cutoff. Structures were converged on r²SCAN+rVV10's own forces, to 0.03 eV/Å unless a doubt says otherwise, by our optimiser, in which a learned potential only chooses the next point. Each energy is then a single point with a search for lower electronic states, magnetic ones included. The values in optB88-vdW, rev-vdW-DF2 and RPBE are such single points on r²SCAN+rVV10's structures, and not those methods' own minima or saddles. RPBE has no dispersion term, so can put a state that dispersion binds, as it does a large adsorbed molecule, far too high.", "search_for_poses": "Poses of the whole molecule were proposed by the learned potential PET-MAD-S 1.6.0 and another learned potential, from 208 starts and by brief heating. DFT relaxed 4 of the lowest. The bound state is the lowest that stayed whole, of those and of the reactions' own starts, and a lower one may exist.", "search_for_reactions": "The sorts of reaction were chosen by rule, from the molecule's groups and the face's sites. Each was searched with the potential PET-MAD (PET-MAD-S 1.6, learned from r²SCAN without spin), with D3(BJ) added, from many docked starts at a few sites of each kind and from the lowest poses, by climbing from half-made bonds and by driving them. DFT followed the likeliest paths of the likeliest sorts, going by their tops and by how firmly their products are held. A product is its own path's, and a lower one may lie at another site. A saddle has a negative curvature in DFT, and was followed down on both sides. No barrier was searched for between the gas, the bound state and a path's own start. A lower path, or another reaction altogether, may exist.", "warnings": "The optimiser's points go through the program's interface for dynamics, which can warn of a trajectory's energy whenever the search jumps to an unrelated structure. A real change of electronic state at a given structure shows against its single point, and is then listed as a doubt.", "states": "All of these are r²SCAN+rVV10's, unless a key names another method. An atom's number is its place in the cell, and a bonded neighbour is any atom within about 1.3 times the sum of the covalent radii, which at a saddle can be a mere contact. Energies count from the surface before the step, with any arriving gas far away. An imaginary wavenumber is from DFT's curvature along a direction that the optimiser's model gave, so its size is a lower limit. Atoms' moments are Hirshfeld's. Where a molecule has no bound empty level, its LUMO is a state of its box. A d band's centre is taken from 10 eV below the Fermi level to 5 eV above. The dipole is the whole cell's, and is positive where its positive end is on top. Lists of vibrations hold the other atoms still, and so can give a smaller imaginary one. Positions are those of the molecule and the atoms that hold it, with the vacuum along +z."}, "known_errors": ["This method's transition states missed our check against measurements: r²SCAN+rVV10 put 18 of 19, mostly of small molecules on silicon and metals, lower against the gas than experiments do, and was off by 0.38 eV on average (76% of their mean size, or 3.7 decades in a rate at 250 °C), and rev-vdW-DF2 by 0.30 eV (59%). A second check judged r²SCAN+rVV10's mean errors by pass marks that we fixed beforehand. Its measurements are mostly of small molecules, and its desorptions mostly of weakly bound ones, near 200 K. The 55 free-energy barriers to desorption from metals were 22% off, mostly too high, which passes, but is no better than guessing one value for all (rev-vdW-DF2 was 30% off, mostly too low, and misses). Without Au and Ag r²SCAN+rVV10's error is 32%, which would miss. The 31 on bare oxides and graphite were 18% off, which passes (rev-vdW-DF2 was 29% off, and misses). The 20 prefactors of desorption were 1.5 decades off, mostly too high, which only just passes, but is no better than guessing one value for all. The 16 free-energy barriers to a first reaction on metals were 26% off, mostly too low, which misses (rev-vdW-DF2 was 26% off, mostly too low, and misses). The 14 free-energy barriers to a layer's decomposition on metals were 51% off, mostly too high, which misses, and is no better than guessing one value for all (rev-vdW-DF2 was 50% off, and misses). The worst was four times too high, in a perfect layer that left its fragments no free site, and 3 more layers gave no value. The 10 chances that a precursor reacts at a collision were 4.2 decades off, too high in 8, which misses, and is no better than guessing one value for all (rev-vdW-DF2 was 4.0 decades off, too high in 8, and misses). About half of those references are our estimates from the dose that saturates a face, whereas the calculation is for its best site. The 12 chances that H₂ or CH₄ reacts at a collision with a metal were 1.6 decades off, too high in 12, which passes (rev-vdW-DF2 was 1.0 decades off, too high in 10, and passes). The 43 full layers' densities were 27% off, which misses. On metals the outcome was right for 42 of 43 molecules that react on heating, and 18 of 27 that leave whole, which misses. Another 5 of its slowest cases hadn't ended. No rate was checked for a precursor of Mo, Ru or Hf, on a native oxide, or for any precursor on a layer.", "In r²SCAN+rVV10, 39 bound states moved by 0.02 eV on average (1% of the binding), and by 0.2 eV at most. The tops of 34 fastest reactions moved by 0.11 eV (11% of the barrier): four were lower by 0.1 to 0.5 eV, and three were higher, the worst by 0.8 and 1.2 eV. Once a slower reaction's top fell by 0.5 eV, which made it the fastest. Both searches share their potentials and their rules for sites, so they can miss the same path.", "Outside the rates, energies are electronic ones, extrapolated to no smearing, with no zero-point, thermal or entropy terms and no spin–orbit coupling. They hold for this slab and coverage, and the slab's size wasn't varied for this case.", "The face is one ideal slab, without steps, defects or impurities other than any that its description names, and it carries one such molecule in each cell.", "These are calculated steps on ideal slabs, and no forecast of whether or where a film grows, even where the methods agree. A rule that we built on such steps called 22 of 50 published cases of selective deposition rightly (44%), where always saying “no selectivity” gets 25.", "The W₂N(001) slab isn't in its lowest form. The values here count from the slab as it was prepared, unless they say otherwise."], "doubts": ["This ordered crystal is a model of the cubic phase, whose N atoms are disordered."], "binding": {"value": {"quantity": "adsorption energy, which is negative where it binds. With its sign turned it's the barrier to desorption, if none lies in the way of adsorption", "eV": {"r²SCAN+rVV10": -4.76, "optB88-vdW": -3.96, "rev-vdW-DF2": -4.01, "RPBE": -2.04}, "agreement": "The slab's 3 methods with dispersion agree on the sign, and span 0.80 eV, or 17% of r²SCAN+rVV10's value. RPBE, without dispersion, has the same sign as r²SCAN+rVV10."}, "relaxed_poses_above_the_lowest_in_r²SCAN+rVV10_eV": "0.00, 0.00, 0.01, 0.53. These are the relaxations' own energies, before any search for a lower magnetic state.", "held_by": "4 bonds between its Cl and the face's W", "shortest_distances_Å": {"its Cl to the face's W": 2.51}, "its_most_stretched_bond": "Hf–Cl, by 9%", "states": {"the surface alone": {"bonded_neighbours_Å": {"W89": "N60 2.01, N85 2.15, N84 2.16", "W94": "N57 2.01, N81 2.15, N82 2.16"}, "bader_charges_e": {"W89": 1.0, "W94": 1.0}, "moments_muB": {"cell": 0.0, "W89": 0.01, "W94": 0.01}, "work_function_eV": 3.89, "d_band_centres_from_the_fermi_level_eV": {"W89": -0.7, "W94": -0.7}, "cell's_moment_by_method_muB": {"r²SCAN+rVV10": 0.0, "rev-vdW-DF2": 0.0, "optB88-vdW": 0.0, "RPBE": 0.0}, "dipole_e_Å": 0.44}, "the free molecule": {"bonded_neighbours_Å": {"Hf97": "Cl101 2.30, Cl98 2.30, Cl100 2.30, Cl99 2.30"}, "bader_charges_e": {"Hf97": 2.39}, "homo_lumo_gap_eV": {"r²SCAN+rVV10": 5.88}}, "the bound molecule": {"bonded_neighbours_Å": {"W89": "N60 2.09, N84 2.13, N85 2.31, Cl99 2.51", "W94": "N57 2.09, N82 2.12, N81 2.31, Cl101 2.51", "Hf97": "Cl100 2.48, Cl98 2.48, Cl99 2.50, Cl101 2.50"}, "bader_charges_e": {"W89": 0.98, "W94": 0.98, "Hf97": 1.85, "sum over the atoms from the gas": -0.8}, "moments_muB": {"cell": 0.22, "W89": 0.0, "W94": 0.0, "Hf97": 0.0}, "work_function_eV": 3.88, "dipole_e_Å": 0.44}}, "vibrations": {"method": "r²SCAN+rVV10, harmonic, with imaginary wavenumbers written as negative", "moving_atoms": "Cl4Hf", "zero_point_energy_less_the_reactants_eV": 0.04, "wavenumbers_per_cm": [288, 287, 286, 265, 208, 200, 195, 179, 153, 137, 128, 120, 98, 83, 78]}, "positions_Å": "N57 1.50 1.50 10.06; N60 4.55 -1.50 10.06; W73 4.59 1.48 12.05; W80 1.46 -1.48 12.05; N81 -0.07 0.01 12.17; N82 3.04 3.15 12.30; N84 3.01 -3.15 12.30; N85 6.12 -0.01 12.17; W89 4.42 -1.57 12.14; W94 1.63 1.57 12.14; Hf97 3.03 0.00 14.13; Cl98 4.81 1.68 14.55; Cl99 4.74 -1.75 14.62; Cl100 1.24 -1.68 14.55; Cl101 1.31 1.75 14.62"}, "notes_on_the_binding": ["In optB88-vdW the atoms' moments differ much from r²SCAN+rVV10's in the surface alone and the bound molecule.", "In rev-vdW-DF2 the atoms' moments differ much from r²SCAN+rVV10's in the surface alone and the bound molecule.", "In RPBE the atoms' moments differ much from r²SCAN+rVV10's in the surface alone and the bound molecule."], "reactions": [{"sort": "scission of its Hf–Cl bond", "equation": "HfCl₄ → HfCl₃* + Cl*", "reacting_bonds": {"where_the_path's_search_began": "with the molecule's Hf brought to a W atom bonded to three N, and its Cl to a W atom bonded to two N", "bonds_to_break": ["Hf97–Cl100"], "pairs_that_the_search_drew_together": ["Hf97–W93", "Cl100–W76"]}, "outcome": "One saddle was found on the path.", "doubts": ["Some of these results are doubtful; see the notes after them."], "values": [{"quantity": "barrier, from the bound molecule to the highest saddle", "eV": {"r²SCAN+rVV10": 0.83, "optB88-vdW": 0.81, "rev-vdW-DF2": 0.83, "RPBE": 0.79}, "agreement": "The slab's 3 methods with dispersion span 0.02 eV, or 2% of r²SCAN+rVV10's value."}, {"quantity": "energy of the highest saddle, from the reactants apart", "eV": {"r²SCAN+rVV10": -3.93, "optB88-vdW": -3.15, "rev-vdW-DF2": -3.17, "RPBE": -1.26}, "agreement": "The slab's 3 methods with dispersion agree on the sign, and span 0.78 eV, or 20% of r²SCAN+rVV10's value. RPBE, without dispersion, has the same sign as r²SCAN+rVV10."}, {"quantity": "reaction energy with all the products on the surface, from the reactants apart", "eV": {"r²SCAN+rVV10": -4.01, "optB88-vdW": -3.26, "rev-vdW-DF2": -3.27, "RPBE": -1.43}, "agreement": "The slab's 3 methods with dispersion agree on the sign, and span 0.75 eV, or 19% of r²SCAN+rVV10's value. RPBE, without dispersion, has the same sign as r²SCAN+rVV10."}], "notes": ["In optB88-vdW the atoms' moments differ much from r²SCAN+rVV10's in the surface before the step, the path's start, the saddle and the path's end.", "In rev-vdW-DF2 the atoms' moments differ much from r²SCAN+rVV10's in the surface before the step, the path's start, the saddle and the path's end.", "In RPBE the atoms' moments differ much from r²SCAN+rVV10's in the surface before the step, the path's start, the saddle and the path's end."], "states": [{"state": "the path's start", "is": "a minimum", "energy_eV": -4.76, "lengths_Å": {"Hf97–Cl100": 2.48, "Hf97–W93": 2.89, "Cl100–W76": 2.52}, "bonded_neighbours_Å": {"W76": "N88 2.14, N85 2.30, Cl100 2.52, W69 2.73, W68 2.76", "W93": "N64 2.08, N81 2.12, N88 2.32, Cl101 2.51", "Hf97": "Cl98 2.48, Cl100 2.48, Cl101 2.50, Cl99 2.50", "Cl100": "Hf97 2.48, W76 2.52"}, "bader_charges_e": {"W76": 0.76, "W93": 0.98, "Hf97": 1.85, "Cl100": -0.66, "sum over the atoms from the gas": -0.8}, "moments_muB": {"cell": 0.22, "W76": 0.0, "W93": 0.0, "Hf97": 0.0, "Cl100": 0.0}, "work_function_eV": 3.88, "dipole_e_Å": 0.44, "other_bonds_since_the_reactants": "W77–Cl98, W90–Cl99 and W93–Cl101 formed"}, {"state": "the saddle", "is": "a saddle", "energy_eV": -3.93, "lengths_Å": {"Hf97–Cl100": 4.16, "Hf97–W93": 2.85, "Cl100–W76": 3.16}, "imaginary_wavenumber_per_cm": 66, "bonded_neighbours_Å": {"W76": "N88 2.11, N85 2.31, W69 2.65, W68 2.83, Hf97 2.90", "W93": "N64 2.08, N81 2.11, N88 2.32, Cl101 2.53", "Hf97": "Cl101 2.46, Cl99 2.47, Cl98 2.51, W76 2.90", "Cl100": "W92 2.40"}, "bader_charges_e": {"W76": 0.56, "W93": 0.97, "Hf97": 1.71, "Cl100": -0.65, "sum over the atoms from the gas": -0.94}, "moments_muB": {"cell": 1.12, "W76": 0.32, "W93": 0.02, "Hf97": 0.15, "Cl100": 0.03}, "work_function_eV": 3.98, "dipole_e_Å": 0.35, "other_bonds_since_the_reactants": "W77–Cl98, W90–Cl99, W92–Cl100 and W93–Cl101 formed"}, {"state": "the path's end", "is": "a minimum", "energy_eV": -4.01, "lengths_Å": {"Hf97–Cl100": 4.82, "Hf97–W93": 2.87, "Cl100–W76": 4.07}, "bonded_neighbours_Å": {"W76": "N88 2.11, N85 2.28, W69 2.62, W68 2.84, Hf97 2.86", "W93": "N64 2.07, N81 2.12, N88 2.31, Cl101 2.53", "Hf97": "Cl101 2.46, Cl99 2.47, Cl98 2.53, W76 2.86", "Cl100": "W92 2.36"}, "bader_charges_e": {"W76": 0.48, "W93": 0.98, "Hf97": 1.69, "Cl100": -0.64, "sum over the atoms from the gas": -0.94}, "moments_muB": {"cell": 0.5, "W76": 0.38, "W93": 0.02, "Hf97": 0.18, "Cl100": 0.01}, "work_function_eV": 4.03, "dipole_e_Å": 0.31, "other_bonds_since_the_reactants": "W76–Hf97, W77–Cl98, W90–Cl99, W92–Cl100 and W93–Cl101 formed"}], "vibrations_at_its_top": {"method": "r²SCAN+rVV10, harmonic, with imaginary wavenumbers written as negative", "moving_atoms": "Cl4Hf", "zero_point_energy_less_the_reactants_eV": 0.02, "wavenumbers_per_cm": [301, 287, 270, 262, 200, 188, 180, 131, 111, 107, 96, 87, 85, 73, -33]}, "positions_Å": {"the saddle": "N64 10.57 10.58 10.07; W68 6.00 9.02 10.34; W69 9.04 12.08 10.38; W76 7.66 10.55 12.04; W77 10.53 13.68 12.05; N81 12.25 12.11 12.33; N85 5.93 12.06 12.32; N88 9.11 9.02 12.05; W90 7.44 13.49 12.14; W92 7.44 7.45 12.14; W93 10.69 10.71 12.14; Hf97 9.08 12.08 14.04; Cl98 10.73 13.91 14.53; Cl99 7.27 13.64 14.66; Cl100 7.13 8.42 14.31; Cl101 10.70 10.33 14.64", "the path's end": "N64 10.57 10.58 10.06; W68 6.02 9.01 10.34; W69 9.05 12.08 10.35; W76 7.67 10.61 12.02; W77 10.53 13.66 12.06; N81 12.24 12.11 12.33; N85 5.94 12.07 12.28; N88 9.07 9.04 12.08; W90 7.48 13.51 12.13; W92 7.47 7.42 12.17; W93 10.67 10.71 12.13; Hf97 9.03 12.04 14.08; Cl98 10.72 13.87 14.53; Cl99 7.26 13.67 14.65; Cl100 7.83 7.39 14.50; Cl101 10.70 10.31 14.63"}, "notes_on_the_results": {"doubts": ["The single point of the path's end has a force of 0.28 eV/Å, where the run that made its structure had 0.03. That run had no spin, and the single point has moments."]}}], "rates": {"about": "Rates are by transition-state theory, from each named method's energies on r²SCAN+rVV10's structures, with a value for each temperature. The spread is the range of the methods' logarithms. rev-vdW-DF2 and optB88-vdW are close kin, so their agreement shows little. Gases are ideal, with their translation, rigid rotation, symmetry number and spin. Calculated vibrations are r²SCAN+rVV10's harmonic ones, of the whole molecule and of the surface's light atoms that it engages. A small imaginary one counts as real, and any under 50 cm⁻¹ is raised to that. Every site is taken to cover 0.2 nm², to match the calculated one, to ignore its neighbours and to trap each molecule that strikes it while it's empty. Desorption follows from that by detailed balance. “At once” marks a constant over kT/h, about 10¹³ s⁻¹, where this theory fails and no spread is given. A reaction's rate is how fast an unreacted site is converted for good, if that were its only reaction. A product can fall back until its by-product leaves, or until a further step uses it up, which is assumed to take a second. Only the time that a site spends unreacted is counted, so a rate can exceed that step's. The rate includes the wait for a molecule, so it can't exceed the collisions, and methods that all reach that limit may still differ on the barrier. Tunnelling, other conformers and a weakly bound molecule's free gliding are left out, so the spread isn't the whole error. These are single steps on an ideal face, and not rates of growth.", "celsius": [150, 250, 350, 450], "gas_pressure_Pa": 10, "log10_collisions_with_a_site_per_second": [4.2, 4.1, 4.1, 4.0], "the_whole_molecule": {"vibrations": "calculated", "entropy_of_adsorption_J_per_mol_K_at_250_C_and_1_bar": -207, "desorption": {"log10_prefactor_per_second_at_250_C": 18.7, "arrhenius_activation_energy_eV_at_250_C": {"r²SCAN+rVV10": 4.65, "rev-vdW-DF2": 3.9, "optB88-vdW": 3.85}, "log10_rate_constant_per_second": {"r²SCAN+rVV10": [-36.7, -26.1, -18.9, -13.7], "rev-vdW-DF2": [-27.7, -18.8, -12.8, -8.5], "optB88-vdW": [-27.2, -18.4, -12.5, -8.2], "spread": [9.5, 7.7, 6.4, 5.5]}}, "log10_share_of_sites_taken_if_it_did_not_react": {"r²SCAN+rVV10": [0.0, 0.0, 0.0, 0.0], "rev-vdW-DF2": [0.0, 0.0, 0.0, 0.0], "optB88-vdW": [0.0, 0.0, 0.0, 0.0], "spread": [0.0, 0.0, 0.0, 0.0]}}, "reactions": [{"equation": "HfCl₄ → HfCl₃* + Cl*", "note": "By r²SCAN+rVV10 at 150 °C its product mostly falls back, so its rate rests on the assumed further step, and would be higher if that is quicker, as when its parts move apart on the metal or one of them desorbs.", "vibrations": "calculated", "over_its_transition_state_from_the_bound_molecule": {"log10_prefactor_per_second_at_250_C": 13.2, "arrhenius_activation_energy_eV_at_250_C": {"r²SCAN+rVV10": 0.83, "rev-vdW-DF2": 0.83, "optB88-vdW": 0.81}, "log10_rate_constant_per_second": {"r²SCAN+rVV10": [3.3, 5.2, 6.5, 7.4], "rev-vdW-DF2": [3.3, 5.2, 6.5, 7.4], "optB88-vdW": [3.6, 5.4, 6.7, 7.6], "spread": [0.3, 0.2, 0.2, 0.2]}}, "log10_reverse_rate_constant_per_second": {"r²SCAN+rVV10": [11.3, 11.5, 11.7, 11.7], "rev-vdW-DF2": [11.2, 11.4, 11.5, 11.7], "optB88-vdW": [11.0, 11.3, 11.5, 11.6], "spread": [0.3, 0.2, 0.2, 0.1]}, "log10_rate_of_first_reaching_its_product_per_site_per_second": {"r²SCAN+rVV10": [3.3, 4.1, 4.1, 4.0], "rev-vdW-DF2": [3.2, 4.1, 4.1, 4.0], "optB88-vdW": [3.5, 4.1, 4.1, 4.0], "spread": [0.3, 0.0, 0.0, 0.0]}, "log10_rate_per_site_per_second": {"r²SCAN+rVV10": [-8.0, -6.3, -5.1, -4.3], "rev-vdW-DF2": [-7.9, -6.2, -5.1, -4.2], "optB88-vdW": [-7.4, -5.8, -4.8, -4.0], "spread": [0.6, 0.5, 0.3, 0.3]}}]}, "run_times": ["placing of the adsorbate's starts, by geometry alone: 2 s on 4 vCPUs (Intel Xeon).", "relaxations with a learned potential, and not DFT, 2 runs (101 atoms): 1 to 25 s each on one shared H100.", "anneals by molecular dynamics, and relaxations with a learned potential, and not DFT, 2 runs (101 atoms): 34 to 82 s each on one shared H100.", "search for poses with the learned potential PET-MAD-S 1.6.0 and D3 (101 atoms): 878 s on 16 vCPUs (AMD EPYC).", "r²SCAN+rVV10 relaxation, with the learned potential PET-MAD choosing the steps, 5 runs (96 to 101 atoms): 278 to 774 s each on 16 vCPUs (AMD EPYC).", "r²SCAN+rVV10 single point, with a search for lower electronic states, 4 runs (96 to 101 atoms): 4,082 to 5,903 s each on 16 vCPUs (AMD EPYC, Intel Xeon).", "r²SCAN+rVV10 relaxation of a molecule in the DFT code, with the learned potential PET-MAD choosing the steps (5 atoms): 25 s on 8 vCPUs (AMD EPYC).", "r²SCAN+rVV10 single point of a molecule in the DFT code, with a search for lower electronic states (5 atoms): 30 s on 8 vCPUs (AMD EPYC).", "search for the step's paths with the learned potential PET-MAD and D3(BJ) (101 atoms): 1,243 s on 16 vCPUs (Intel Xeon).", "r²SCAN+rVV10 search for saddles and their ends in the DFT code, with the learned potential PET-MAD choosing the steps (101 atoms): 8,226 s on 32 vCPUs (Intel Xeon).", "a run of the DFT code that needed more memory (101 atoms): 2,382 s on 16 vCPUs (Intel Xeon).", "r²SCAN+rVV10 single point, with a search for lower electronic states, 2 runs (101 atoms): 4,036 to 4,256 s each on 32 vCPUs (Intel Xeon).", "r²SCAN+rVV10 relaxation, with the learned potential PET-MAD choosing the steps (101 atoms): 12,155 s on 32 vCPUs (Intel Xeon).", "rev-vdW-DF2 single point of a molecule in the DFT code, with a search for lower electronic states (5 atoms): 24 s on 8 vCPUs (AMD EPYC).", "optB88-vdW single point of a molecule in the DFT code, with a search for lower electronic states (5 atoms): 24 s on 8 vCPUs (AMD EPYC).", "RPBE single point of a molecule in the DFT code, with a search for lower electronic states (5 atoms): 12 s on 8 vCPUs (AMD EPYC).", "rev-vdW-DF2 single point, with a search for lower electronic states, 2 runs (96 to 101 atoms): 555 to 672 s each on 32 vCPUs (Intel Xeon).", "optB88-vdW single point, with a search for lower electronic states, 2 runs (96 to 101 atoms): 235 to 248 s each on 32 vCPUs (AMD EPYC).", "RPBE single point, with a search for lower electronic states, 2 runs (96 to 101 atoms): 317 to 396 s each on 32 vCPUs (AMD EPYC).", "rev-vdW-DF2 single points on 3 structures in the DFT code, with a search for lower electronic states (101 atoms): 1,008 s on 32 vCPUs (Intel Xeon).", "optB88-vdW single points on 3 structures in the DFT code, with a search for lower electronic states (101 atoms): 1,516 s on 32 vCPUs (Intel Xeon).", "RPBE single points on 3 structures in the DFT code, with a search for lower electronic states (101 atoms): 1,768 s on 32 vCPUs (AMD EPYC).", "r²SCAN+rVV10 force constants by finite differences in the DFT code, 3 runs (101 atoms): 4,271 to 5,446 s each on 16 vCPUs (Intel Xeon).", "r²SCAN+rVV10 force constants by finite differences in the DFT code (5 atoms): 136 s on 8 vCPUs (Intel Xeon)."]}